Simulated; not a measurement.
{"what": "The passage of one HCl molecule from the gas through graphene with a 16-atom hole (four rings, fused as in pyrene) whose 10 rim atoms each carry one F.", "series": ["Gases through graphene with a 16-atom hole (four rings, fused as in pyrene) whose 10 rim atoms each carry one F (the gas changes)", "HCl through openings in graphene (the opening changes)"], "method": "Plane-wave PAW DFT in VASP 6.6.1, with Gaussian smearing of 0.05 eV, and a correction of the energy for the cell's dipole. Structures, and every value that names no other method, are from r²SCAN+rVV10 on a shifted 2×2 k-mesh, at its own lattice constant. Structures, paths and vibrations are on quicker settings (450 eV, coarser grids and softer datasets), and the values under energies are single points at 500 eV. At each minimum and top the next lower total moment was tried too. So was the next higher, if the free guest and the empty sheet have that much, if moments were opposed, or if the gap for turning a spin was under 1.2 eV. Where a low-lying state had two or more unpaired electrons on separate atoms, one start with those opposed was tried as well. The values of HSE06+D3(BJ), rev-vdW-DF2, RPBE+D3(0) are single points at those structures, from r²SCAN+rVV10's lowest spin state and any of another total within 0.4 eV, and not their own minima or saddles. D3 is added by the library dftd3, with no three-body term. Each value under energies includes the change that r²SCAN+rVV10 gave on a shifted 4×4 k-mesh. The periodic cell is neutral, with one guest, and the sheet free-standing, with no substrate or field. Spin is collinear, with no spin–orbit coupling. Energies are static, with no zero-point or thermal terms, except where they say so.", "search": "The learned potential PET-MAD-S 1.6 proposed the structures. It relaxed the gas from 36 random places and turns within the sheet, each at a fixed height and within 3.1 Å of the defect's middle, and from ten above it. From 1 of the lowest of those in which the gas and the sheet stayed whole, it pulled the gas out to both sides, which gave 1 whole way through. r²SCAN+rVV10 followed the lowest from end to end, by our own optimiser: each image was relaxed across the path, with a spring to its proposed place, and the saddles of any highest humps were then converged with no spring. A saddle's order was tested only in the gas's own vibrations. Minima were relaxed in r²SCAN+rVV10 with every atom free and the cell fixed. No way was tried on which the gas comes out in pieces or changes atoms with the sheet, and reactions weren't searched for, so a lower route or minimum may exist.", "lab_check": "This kind missed four of its five marks against measurements, in r²SCAN+rVV10, one of them only for want of two rates. The barriers out of bilayer silica's cage for Ar, Kr and Xe are 1% under, 11% over and 22% over those that we infer from release temperatures on Ru (Zhong et al., Adv. Funct. Mater. 29, 1806583), so their rise from Ar to Xe is 57% too steep. Ten wells on graphene are 19% deeper in all than values scaled from graphite's, and neon's twice as deep. Three wells' heights are within 4%. Of twelve measured limits on rates through perfect sheets, ten are met, and for two we have no rate. We found no measured barrier for a known vacancy, boundary or hole, so those are unchecked.", "known_errors": "The search can miss a lower path or minimum. Eight random cases were searched again, harder and from another seed: seven gave the same within 2 meV, and one a top 16% higher. In cells 1.8 times as large, three cases on graphene and h-BN had tops and wells within 7%. The other functionals are at the main one's lattice constant, so part of their spread is strain. In graphene and h-BN, RPBE gains about 0.8 eV for each Å by which the sheet's bonds lengthen in all, which can be most of a low barrier, and rev-vdW-DF2 a third of that. On the chalcogenides that turns the relaxations' noise into up to 0.01 eV, or all of helium's well. ", "definitions": "Energies count from the free, relaxed gas and the empty sheet, unless they say otherwise. The path runs from above the sheet to below it. A height is that of the gas's centre of mass over the sheet's middle plane, as that lies about the opening. A well is a minimum in which the gas is whole, and none of its atoms lies within 1.2 times their covalent radii's sum of one of the sheet's. A minimum that fails that test counts as bonded, but for a noble gas's. The energy that is simply called the well's is that of the lowest before the path's first hump, or where the faces are alike, of any deeper one after its last, whose mirror image would come first. One within the opening is any between the first and last humps, and can lie outside the sheet. The contacts are the shortest, and the tightest for the atoms' covalent radii, and needn't be whole shells. An element's widening is the mean move, away from the gas and within the sheet's plane, of its atom that is nearest to the gas and any up to 0.3 Å further. A tilt is the angle of the line from its Cl to its H from the upward normal.", "empty_sheet": {"cell": "C112F10", "lattice_constant_A": 2.456, "faces_are_alike": true, "widest_straight_channel_radius_to_the_nuclei_A": 2.82, "buckling_A": 1.07, "cell_moment_muB": {"HSE06+D3(BJ)": 0.95, "rev-vdW-DF2": 0.0, "RPBE+D3(0)": 0.02}, "about_the_moments": "On so coarse a k-mesh a hybrid can give a sheet with little or no gap a false moment.", "about": "This is the lowest form that was found from starts near the plain cut. One whose atoms have hopped to other sites could be lower.", "largest_move_as_the_opening_relaxed_A": 1.67}, "free_gas": {"bonds_A": ["Cl–H 1.276"], "moment_muB": 0}, "outcome": "In r²SCAN+rVV10 the top lies under the free gas, so it's a barrier only to a molecule that has settled in a well.", "energies": {"top_over_the_free_gas_eV": {"r²SCAN+rVV10": -0.111, "rev-vdW-DF2": -0.056, "RPBE+D3(0)": -0.001}, "well_over_the_free_gas_eV": {"r²SCAN+rVV10": -0.22, "HSE06+D3(BJ)": -0.169, "rev-vdW-DF2": -0.173, "RPBE+D3(0)": -0.144}, "top_over_the_well_eV": {"r²SCAN+rVV10": 0.11, "rev-vdW-DF2": 0.117, "RPBE+D3(0)": 0.143}}, "the_gas's_vibrations_per_cm": {"about": "Harmonic, with the sheet held still, and negative where imaginary. Those under about 100 are within the noise.", "free": [2961], "at_the_top": [60, 115, 166, 232, 2936], "along_the_path": -51}, "what_zero_point_energy_would_add_to_the_top_eV": 0.034, "well_before_the_top": {"height_A": 1.5, "from_the_axis_A": 0.88, "tilt_degrees": 151, "own_bonds_A": ["Cl–H 1.281"], "closest_contacts_A": ["Cl to F 3.14", "H to F 2.43", "H to F 2.43", "Cl to F 3.24", "Cl to F 3.26", "H to F 2.57"], "bader_charge_e": 0.02, "largest_move_of_a_sheet_atom_A": 0.08, "cell_moment_muB": {"HSE06+D3(BJ)": 0.94, "rev-vdW-DF2": 0.0, "RPBE+D3(0)": 0.01}, "about_the_moments": "On so coarse a k-mesh a hybrid can give a sheet with little or no gap a false moment."}, "top_of_the_path": {"height_A": -0.03, "from_the_axis_A": 0.06, "tilt_degrees": 111, "own_bonds_A": ["Cl–H 1.279"], "closest_contacts_A": ["Cl to F 2.94", "H to F 2.28", "Cl to F 3.00", "Cl to F 3.03", "Cl to F 3.03", "H to F 2.35"], "bader_charge_e": 0.03, "widening_A": {"F": 0.01}, "largest_move_of_a_sheet_atom_A": 0.09, "cell_moment_muB": 0, "energy_of_deforming_the_sheet_alone_eV": 0.02}, "path": {"about": "In r²SCAN+rVV10 on the quicker settings and the coarser mesh, with the smearing's entropy. Here energies count from the first image, in which the gas is already near the sheet, at about -0.10 eV from the free gas. The images include the saddles that were climbed. The others are only roughly relaxed, on springs, and can lie a few per cent over those. Of two humps that mirror each other only one was climbed.", "images_height_A": [4.09, 3.38, 2.86, 2.7, 2.73, 2.41, 2.3, 1.94, 1.3, 0.68, -0.03, -0.46, -1.06, -1.72, -2.12, -2.57, -2.69, -2.75, -2.96, -3.38, -4.08], "images_eV": [0.0, -0.07, -0.1, -0.09, -0.08, -0.09, -0.08, -0.1, -0.12, -0.07, -0.02, -0.04, -0.11, -0.11, -0.09, -0.08, -0.09, -0.1, -0.1, -0.09, -0.06], "images_tilt_degrees": [142, 139, 131, 139, 145, 153, 151, 146, 142, 125, 111, 102, 91, 81, 74, 59, 47, 55, 56, 48, 46], "images_cell_moment_muB": [0.2, 0.2, 0.2, 0.2, 0.3, 0.3, 0.5, 0.2, 0.3, 0.2, 0.0, 0.2, 0.2, 0.2, 0.2, 0.2, 0.2, 0.3, 0.1, 0.3, 0.0], "saddles": [{"height_A": -0.03, "eV": -0.02}]}, "structures": {"about": "Cartesian positions in Å, from r²SCAN+rVV10, of the guest and then of 30 of the sheet's atoms about its way.", "cell": [[19.648, 0.0, 0.0], [-9.824, 17.016, 0.0], [0.0, 0.0, 14.0]], "empty": ["C -3.05 4.62 0.23", "C -1.84 4.01 0.53", "C 1.84 -4.02 -0.53", "C -0.60 4.66 0.37", "C 0.64 4.01 0.43", "C 4.38 -2.53 0.04", "C 4.40 0.42 -0.53", "C 3.15 2.56 -0.45", "C 4.34 1.81 -0.38", "C 1.83 4.61 0.08", "C 3.08 3.89 -0.09", "C -5.53 0.34 0.24", "C -4.40 -0.41 0.53", "C -3.08 -3.89 0.08", "C -1.83 -4.61 -0.08", "C -4.34 -1.81 0.37", "C -3.15 -2.56 0.44", "C -4.38 2.53 -0.05", "C -0.64 -4.01 -0.44", "C 0.60 -4.66 -0.37", "F -0.66 -2.74 -0.89", "F -2.04 -1.94 0.89", "F -3.31 0.21 1.01", "F -3.34 1.93 -0.65", "F -1.84 2.76 1.00", "F 0.66 2.74 0.88", "F 2.05 1.94 -0.90", "F 3.31 -0.21 -1.01", "F 3.34 -1.93 0.64", "F 1.84 -2.76 -1.01"], "well_before_the_top": ["Cl 0.75 -0.42 1.56", "H 1.21 -0.83 0.44", "C -3.05 4.62 0.23", "C -1.84 4.02 0.53", "C 1.84 -4.01 -0.48", "C -0.60 4.67 0.38", "C 0.64 4.01 0.46", "C 4.39 -2.54 0.08", "C 4.39 0.41 -0.49", "C 3.14 2.55 -0.40", "C 4.33 1.80 -0.34", "C 1.83 4.61 0.09", "C 3.08 3.89 -0.06", "C -5.53 0.33 0.23", "C -4.40 -0.42 0.53", "C -3.08 -3.89 0.10", "C -1.83 -4.61 -0.06", "C -4.34 -1.81 0.38", "C -3.16 -2.56 0.46", "C -4.38 2.53 -0.05", "C -0.64 -4.00 -0.40", "C 0.60 -4.65 -0.34", "F -0.66 -2.73 -0.84", "F -2.06 -1.95 0.93", "F -3.31 0.21 1.01", "F -3.33 1.92 -0.65", "F -1.84 2.77 1.01", "F 0.66 2.76 0.93", "F 2.03 1.93 -0.84", "F 3.29 -0.22 -0.94", "F 3.36 -1.94 0.71", "F 1.84 -2.74 -0.94"], "top_of_the_path": ["Cl -0.09 0.01 -0.02", "H 1.10 -0.14 -0.47", "C -3.05 4.62 0.27", "C -1.83 4.02 0.57", "C 1.83 -4.02 -0.56", "C -0.60 4.67 0.40", "C 0.65 4.02 0.48", "C 4.37 -2.53 0.01", "C 4.40 0.43 -0.54", "C 3.15 2.58 -0.43", "C 4.34 1.82 -0.37", "C 1.84 4.62 0.10", "C 3.08 3.90 -0.06", "C -5.52 0.33 0.25", "C -4.39 -0.43 0.54", "C -3.08 -3.90 0.06", "C -1.84 -4.62 -0.10", "C -4.34 -1.82 0.37", "C -3.15 -2.57 0.43", "C -4.37 2.53 -0.01", "C -0.65 -4.02 -0.48", "C 0.60 -4.67 -0.40", "F -0.69 -2.77 -0.96", "F -2.05 -1.98 0.90", "F -3.30 0.19 1.03", "F -3.32 1.93 -0.60", "F -1.82 2.77 1.06", "F 0.69 2.77 0.96", "F 2.04 1.98 -0.89", "F 3.30 -0.19 -1.04", "F 3.32 -1.92 0.60", "F 1.82 -2.77 -1.06"]}, "run_times": ["r²SCAN+rVV10 relaxations of the perfect sheet's unit in VASP, at eight lattice constants (2 atoms): 292 s on 8 vCPUs (AMD EPYC).", "starting structures, relaxed by the learned potential PET-MAD-S 1.6, 2 runs (122 atoms): 149 to 703 s each on 4 vCPUs (AMD EPYC).", "r²SCAN+rVV10 relaxation in VASP, with any trials of other spin states, 11 runs (122 to 124 atoms): 3,727 to 25,558 s each on 16 vCPUs (AMD EPYC, Intel Xeon).", "r²SCAN+rVV10 relaxation in VASP, with any trials of other spin states (2 atoms): 515 s on 8 vCPUs (AMD EPYC).", "a search for resting places and paths, by the learned potential PET-MAD-S 1.6 (124 atoms): 911 s on 8 vCPUs (AMD EPYC).", "r²SCAN+rVV10 relaxation of one image across its path, in VASP, 23 runs (124 atoms): 1,054 to 4,009 s each on 16 vCPUs (AMD EPYC, Intel Xeon).", "r²SCAN+rVV10 search for a saddle in VASP, with the guest's vibrations and any trials of other spin states there (124 atoms): 16,233 s on 16 vCPUs (AMD EPYC).", "single points in VASP, with any trials of other spin states, by r²SCAN+rVV10, rev-vdW-DF2, RPBE+D3(0), 3 runs (122 to 124 atoms): 17,291 to 39,121 s each on 16 vCPUs (AMD EPYC, Intel Xeon).", "single points in VASP, with any trials of other spin states, by r²SCAN+rVV10, HSE06+D3(BJ), 3 runs (122 to 124 atoms): 12,342 to 32,765 s each on 32 vCPUs (AMD EPYC, Intel Xeon).", "single points in VASP, with any trials of other spin states, by r²SCAN+rVV10 (122 atoms): 10,865 s on 16 vCPUs (AMD EPYC).", "the guest's vibrations by finite differences, in r²SCAN+rVV10, in VASP (2 atoms): 434 s on 8 vCPUs (AMD EPYC).", "single points in VASP, with any trials of other spin states, by r²SCAN+rVV10, rev-vdW-DF2, RPBE+D3(0) (2 atoms): 257 s on 8 vCPUs (AMD EPYC).", "single points in VASP, with any trials of other spin states, by r²SCAN+rVV10, HSE06+D3(BJ) (2 atoms): 206 s on 8 vCPUs (AMD EPYC).", "single points in VASP, with any trials of other spin states, by r²SCAN+rVV10 (2 atoms): 54 s on 8 vCPUs (AMD EPYC)."]}